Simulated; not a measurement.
{"formula": "CsCuIrBr6", "space_group": "C2", "property": "refractive index and optical absorption", "method": {"name": "r²SCAN+rVV10 by independent particles, moved to HSE06's gap, without excitons, local fields, phonons or spin–orbit coupling", "program": "dft", "known_error": "We have no test on magnets, and in our tests on 54 other crystals with direct gaps over 1.2 eV, it missed the refractive index measured below the gap by 3% on average."}, "notes": ["Spin–orbit coupling, which is left out, narrows the band gap by an estimated 0.09 eV, and may move the onsets by as much.", "The onsets share the error of HSE06's gap. In our tests on 44 magnetic insulators of 3d metals, HSE06 missed the measured gap, mostly an edge of absorption, by 0.7 eV on average, and was usually too wide.", "Coordinates of k are in the reciprocal axes of the conventional cell.", "The remaining notes are on the crystal's structure and ground state.", "r²SCAN binds monovalent Cu in halides too weakly against divalent Cu and the metal, by 0.3 to 0.5 eV for each Cu atom in our tests against measurement. So it makes the real CuCl, CuBr and CuI unstable, and halides with less Cu too stable.", "Without a U, the gap in r²SCAN+rVV10 of a compound with moments on an open d shell can be several times too narrow.", "r²SCAN+rVV10 can choose the wrong magnetic order, or give one to a crystal that really has none."], "caution": "Some of these results are doubtful; see the notes after them.", "structure": {"cell": {"a": 6.448, "b": 11.401, "c": 8.178, "beta": 90.3}, "sites": [["Cs", "2a", 0, 0, 0], ["Cu", "2b", 0, 0.6589, 0.5], ["Ir", "2b", 0, 0.3207, 0.5], ["Br", "4c", 0.1479, 0.4778, 0.3292], ["Br", "4c", 0.1828, 0.168, 0.3369], ["Br", "4c", 0.1933, 0.8105, 0.3124]], "relaxed_in": "r²SCAN+rVV10", "starting_structure": "a calculated one from the Alexandria database"}, "values": {"refractive_index_at_long_wavelengths": 2.11, "electronic_permittivity": 4.47, "refractive_index_at_589_nm": 2.03, "refractive_index_at_589_nm_by_polarisation": {"along b": 2.1, "at 9° from c": 1.97, "nearly perpendicular to the bc plane": 2.16}, "birefringence_at_long_wavelengths": 0.287, "birefringence_at_589_nm": 0.192, "abbe_number": null, "onset_of_direct_absorption_at_1_per_μm_eV": 1.47, "onset_above_band_gap_eV": 0.06, "onset_of_direct_absorption_at_10_per_μm_eV": 1.61, "direct_absorption_at_589_nm_per_μm": 11, "efficiency_of_an_ideal_solar_cell_0.5_μm_thick_by_direct_absorption_percent": 27.2}, "ground_state": {"method": "r²SCAN+rVV10", "program": "dft", "energy_above_hull_meV_per_atom": 75, "magnetic_order": "ferromagnetic", "kind_of_order_is_decided_in_this_method": false}, "notes_on_the_results": {"notes": ["Every transition is moved up by 1.15 eV, which makes the least direct gap 1.46 eV, as in HSE06. The band gap in HSE06 is 1.41 eV, and without phonons nothing is absorbed between the two.", "The transition across r²SCAN+rVV10's least direct gap, at a point near k = (0.44, 0, 0.4), is forbidden or nearly so: its Kane energy 2|p|²/m is under 0.01 eV. No transition at that point up to 3.0 eV higher has a mean Kane energy of 1 eV.", "The polarisations' onsets lie close together: their spread, from where one reaches 1 per μm to where all do, is 0.06 eV.", "Up to 8 eV, the mean ε₂, smoothed by 0.1 eV, has 5 peaks, of which the lowest in energy and the most prominent are 3.0 at 1.9 eV, 2.3 at 3.7 eV, 3.8 at 5.6 eV and 3.9 at 7.0 eV.", "Light of 589 nm lies above the direct gap, so the index there is the real part of a complex one, which we haven't tested and which can change fast with the wavelength. The mean index rises by 0.1757 from 656 to 486 nm, for an Abbe number of 5.8, which doesn't count, since the crystal absorbs at or near those wavelengths.", "Sunlight (AM1.5G) offers 32.4 mA/cm² above the band gap of 1.41 eV, of which a film 500 nm thick on a mirror, with no reflection at its front, absorbs 26.6. With only the radiative loss of a perfect absorber with that gap, a film's efficiency would be 27.2%. That is as uncertain as the absorption near the edge.", "The shift exceeds the gap that it corrects, so the strength of the absorption near the edge is uncertain. Where that absorption is strong, the index is uncertain too, even at long wavelengths. In a magnet one shift for all transitions is crude, and those within an ion's own shell, which colour many such crystals, are missing. If p, d or f levels of Ir form a band edge, spin–orbit coupling mixes them, which can brighten a weak or forbidden transition, though not one that parity forbids.", "The remaining notes are on the crystal's structure and ground state.", "The crystal's relaxation began in space group P312 with 9 atoms in the primitive cell, and didn't keep that symmetry.", "The magnetic order is undecided, since the lowest states are too close to rank with confidence."]}, "run_times": {"this_property": ["HSE06 single point with band energies (9 atoms, 24 k-points, bands at 5 k-points, spin-polarised): 67 s on 16 vCPUs (Intel Xeon).", "r²SCAN+rVV10 single point with independent-particle optics (9 atoms, 144 k-points, 72-point k-mesh for the optics, 101 bands, k·p interpolation between the k-points, spin-polarised): 2.1 min on 16 vCPUs (Intel Xeon).", "r²SCAN+rVV10 single point with independent-particle optics (9 atoms, 144 k-points, 1 k-point for the optics, 18 empty bands, spin-polarised): 55 s on 16 vCPUs (Intel Xeon).", "Together these used 67 vCPU-minutes."]}}